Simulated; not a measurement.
{"formula": "La2Pd2AsPO2", "space_group": "P4mm", "property": "surface energy and work function", "of": {"face": "(1 0 1)", "terminations": ["La, with PdO at 0.54 Å and P at 1.07 Å beneath it as cut", "La, with PdO at 0.51 Å and As at 1.10 Å beneath it as cut"]}, "method": {"name": "r²SCAN on a slab", "program": "dft", "known_error": "In our r²SCAN tests, work functions were 0.2 eV too low on average and up to 0.7 (37 faces of 16 crystals), and five elements' mean surface energies within 21% of measurement; compounds' are untested."}, "notes": ["The surface stress is rough: in our test on one face of a metal, it went from 0.8 to 1.9 N/m with the mesh and the thickness.", "The cut breaks 5.1 La–As (3.43 Å), 5.1 La–O (2.40 Å), 5.1 La–P (3.46 Å), 5.1 Pd–Pd (2.97 Å), 2.6 Pd–As (2.50 Å) and 2.6 Pd–P (2.38 Å) bonds per nm², for the two new faces together.", "The slab's two sides differ, so its energy and stress are their means, and any pair of numbers is in the order of the terminations.", "The slab is bare and stoichiometric. A learned potential (PET-OMat) chose its cut and starting positions, from which r²SCAN relaxed it, with its middle held. A reconstruction may have been missed, and no other thickness was tried."], "values": {"mean_surface_energy_J_per_m2": 0.92, "work_function_eV": [2.77, 2.85], "mean_tensile_surface_stress_averaged_over_directions_N_per_m": 0.4, "outer_atoms_move_out_from_slab_middle_A": [{"La": -0.24}, {"La": -0.22}]}, "structure": {"cell": {"a": 4.196, "c": 8.33}, "sites": [["La", "1a", 0, 0, 0], ["La", "1b", 0.5, 0.5, 0.2798], ["Pd", "2c", 0.5, 0, 0.6496], ["As", "1a", 0, 0, 0.4854], ["P", "1b", 0.5, 0.5, 0.7855], ["O", "2c", 0.5, 0, 0.14]], "relaxed_in": "r²SCAN", "starting_structure": "a calculated one from the Open Quantum Materials Database", "slab": {"atoms": 24, "thickness_A": 11.2, "surface_cell": {"a": 4.2, "b": 9.33, "gamma": 90.0}}}, "ground_state": {"method": "r²SCAN", "program": "dft", "energy_above_hull_meV_per_atom": 8, "magnetic_order": "none"}, "notes_on_the_results": {"notes": ["Another cut of this face gives 0.87 J/m², as the mean of its two sides."]}, "run_times": {"this_property": ["The learned potential PET-OMat, first guess at the structure, which DFT may not use (8 atoms): 7 s on 4 vCPUs (Intel Xeon).", "The learned potential PET-OMat, screening and relaxations of candidate slabs, 4 runs (at most 112 atoms): from 34 s (1 face) to 4.2 min (13 faces) on 16 vCPUs, summing to 6.0 min.", "r²SCAN relaxation in a fixed cell, 4 runs (cell with vacuum): from 27 s (24 atoms, 36 k-points, 6 steps) to 2.1 min (32 atoms, 45 k-points, 6 steps) on 16 vCPUs, summing to 5.1 min.", "r²SCAN single point, 5 runs: from 18 s (16 atoms, 728 k-points) to 95 s (24 atoms, 78 k-points, cell with vacuum) on 16 vCPUs, summing to 4.6 min.", "r²SCAN single point, 2 runs (8 atoms): 84 s (1,456 k-points) and 2.3 min (1,404 k-points) on 4 vCPUs (Intel Xeon).", "Together these used 4.4 vCPU-hours.", "These runs were for 4 cuts of its faces together."]}}